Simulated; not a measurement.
{"formula": "KMnBr4", "space_group": "P-1", "property": "magnetic ground state among collinear orders", "method": {"name": "r²SCAN+U+rVV10 (U = 1.7 eV on Mn)", "program": "dft", "known_error": "On oxides and halides with a U in our tests, it told rightly whether a magnet has a net moment or is an antiferromagnet in 158 of 184, missed measured ordered moments by 0.3 μB on average, and gave an order to 10 of 11 that really have none. Its competing phases and elements may have used any of our builds. Put on one zero, their energies agreed within 0.13 meV per atom in nine of ten, but about one magnetic run in fifty ended in another state."}, "notes": ["The moments are spins alone, and a site's is that within a sphere whose radius is about 0.4 of its atom's shortest bond.", "A label such as Br4 counts that element's sites, in the structure's order.", "In our tests on five chlorides and bromides, the gap in r²SCAN with a U was up to 1.5 eV too narrow.", "With a U, an order of the d orbitals can distort a crystal far more than it really does."], "caution": "Some of these results are doubtful; see the notes after them.", "structure": {"cell": {"a": 6.664, "b": 7.582, "c": 8.276, "alpha": 99.39, "beta": 102.71, "gamma": 112.91}, "sites": [["K", "2i", 0.2316, 0.1224, 0.345], ["Mn", "2i", 0.3271, 0.5938, 0.1162], ["Br", "2i", 0.0104, 0.7448, 0.0105], ["Br", "2i", 0.2523, 0.583, 0.3933], ["Br", "2i", 0.3673, 0.0623, 0.7478], ["Br", "2i", 0.3887, 0.5859, 0.8289]], "relaxed_in": "r²SCAN+U+rVV10 (U = 1.7 eV on Mn)", "starting_structure": "a calculated one from the Alexandria database"}, "values": {"magnetic_order": "antiferromagnetic", "kind_of_order_is_decided_in_this_method": false, "net_moment_μB_per_formula_unit": 0.0, "site_moments_μB": {"Mn": [3.99, -3.99], "Br4": [0.09, -0.09], "Br1": [0.08, -0.08], "Br2": [0.08, -0.08], "Br3": [0.06, -0.06]}, "list_of_orders": [{"order": "spins opposed in all of the Mn–Mn pairs at 3.83 Å, all at 3.91 Å, all at 6.46 Å and none at 6.84 Å", "energy_meV_per_magnetic_atom": -1.6}, {"order": "the ground state's order (spins opposed in all of the Mn–Mn pairs at 3.83 Å, all at 3.91 Å, all at 6.46 Å and all at 6.84 Å)", "energy_meV_per_magnetic_atom": -1.3}, {"order": "parallel spins", "energy_meV_per_magnetic_atom": 0}, {"order": "spins opposed in all of the Mn–Mn pairs at 3.83 Å, none at 3.91 Å, none at 6.46 Å and all at 6.84 Å", "energy_meV_per_magnetic_atom": 0.5}]}, "ground_state": {"method": "r²SCAN+U+rVV10", "program": "dft", "energy_above_hull_meV_per_atom": 67}, "notes_on_the_results": {"notes": ["By their coarse meshes of k-points, the list's energies can be several meV off.", "The crystal's relaxation began in space group C2/c with 12 atoms in the primitive cell, and didn't keep that symmetry.", "The magnetic order is undecided, since the lowest states are too close to rank with confidence. One of them has a net moment of 4.0 μB per formula unit, and the values are for another. Spins are opposed in all of the Mn–Mn pairs at 3.83 Å and in all at 3.91 Å. The spins form alternating (1 −1 0) layers, 2.7 to 3.1 Å apart.", "This is the lowest state found from 29 collinear starts. The list's distances and energies, per Mn, are from rougher runs with fewer k-points, on one structure close to the final one. With the two compared states relaxed and with the full k-points, this state lies within 0.1 meV per Mn of parallel spins. The order that is lowest in the list has no final run to set against this one, so the pattern of the opposed spins is in doubt. The gap depends on the order: in r²SCAN+U+rVV10 and on the same k-points, another state, with a net moment of 4.0 μB per formula unit, has a gap that is 0.21 eV narrower. In the rougher runs, an opposed order at −1.6 meV per Mn has a gap in r²SCAN+U+rVV10 that is 0.30 eV wider than parallel spins'. With the full k-points, and relaxed, the order of another kind that might have come closest (at 0 in the rougher runs) lies within 0.1 meV per Mn of this state. The list leaves out further states, from +0.7 up.", "Parallel spins gain 234 meV per Mn by a distortion that changes the crystal's symmetry, to which an opposed order led, and the comparison allows for that.", "The electrons with a U may settle in several states, and this is the lowest that a search found in this cell. The orbitals with a U have less symmetry than the starting structure, and the atoms were free to follow."]}}